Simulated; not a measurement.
{"formula": "Rb2KUSe4", "space_group": "P2/m", "property": "effective masses", "method": {"name": "r²SCAN+rVV10 without spin–orbit coupling or phonons, as the bare bands' conductivity masses, averaged over each edge's carriers at 300 K", "program": "The DFT code and BoltzTraP2 26.3.1"}, "notes": ["A carrier's mass is the harmonic mean over directions.", "The distance to the next band is the least at one k-point, among the states within 0.1 eV of the edge.", "The moments are held in their order, which a real crystal may have lost at 300 K. Another order, even of nearly the same energy, can halve or double a heavy mass.", "Values are capped at 50 mₑ. A heavier mass is only rough, and the interpolation's noise can make it far too light.", "In reality an actinide's 5f bands are much changed by spin–orbit coupling and by correlation, which are left out, so the figures for any edge that is made of them are only a rough guide.", "The remaining notes are on the crystal's structure and ground state.", "A partly filled 5f shell has several states in r²SCAN, and a calculation can end in one that is up to 0.1 eV per atom above the lowest, with another gap and another ranking of the magnetic orders.", "The ground state's moments on uranium are the spins alone, without the orbital moments that spin–orbit coupling brings. The real moments on uranium, and their order, may be quite different, or they may vanish.", "r²SCAN puts the filled 5f levels of uranium too high and the empty ones too low, so the real gap may be much wider than r²SCAN's.", "With spin–orbit coupling a gap in r²SCAN+rVV10 is usually too narrow, so it needn't be nearer the real one than the gap without.", "r²SCAN+rVV10 can choose the wrong magnetic order, or give one to a crystal that really has none."], "caution": "Some of these results are doubtful; see the notes after them.", "structure": {"cell": {"a": 7.863, "b": 4.355, "c": 8.136, "beta": 107.76}, "sites": [["Rb", "1a", 0, 0, 0], ["Rb", "1e", 0.5, 0.5, 0], ["K", "1f", 0, 0.5, 0.5], ["U", "1g", 0.5, 0, 0.5], ["Se", "2m", 0.2873, 0, 0.7001], ["Se", "2n", 0.2996, 0.5, 0.3056]], "relaxed_in": "r²SCAN+rVV10", "starting_structure": "a calculated one from the Alexandria database"}, "values": {"electron_mass_mₑ": 8.3, "electron_masses_by_direction_mₑ": {"along b": 3.0, "along [101]": 34, "along [10−1]": "over 50"}, "electron_density_of_states_mass_mₑ": 12, "effective_density_of_conduction_states_at_300_K_per_cm3": 1.1e+21, "distance_to_the_next_conduction_band_of_its_spin_eV": 0.0, "hole_mass_mₑ": 1.3, "hole_masses_by_direction_mₑ": {"along b": 1.1, "at 3° from c": 1.3, "at 3° from the normal to the bc plane": 1.8}, "hole_density_of_states_mass_mₑ": 1.3, "effective_density_of_valence_states_at_300_K_per_cm3": 3.6e+19, "distance_to_the_next_valence_band_of_its_spin_eV": 0.16}, "ground_state": {"method": "r²SCAN+rVV10", "program": "dft", "energy_above_hull_meV_per_atom": 25, "magnetic_order": "antiferromagnetic"}, "notes_on_the_results": {"notes": ["Electrons: 3.02 mₑ along b, 34.4 along [101] and 570 along [10−1], with a harmonic mean of 8.28. Their density-of-states mass, with all bands and valleys, is 12.3 mₑ. At the edge's own wavevector, the next band of its spin lies 0.28 eV higher. Among the states within 0.1 eV of the edge, that vertical distance falls to zero.", "The gap of these bands, 0.86 eV, is well under HSE06's, 1.68, so their edges may be other states than the real ones, or have other shapes.", "The magnetic cell is twice as large as the crystal's primitive cell. That folds the bands, so the next band can be the same one, brought from another wavevector."], "on_the_method": {"known_error": "We have no test on magnets or on bands as narrow as its electrons', whose masses depend strongly on the functional, and whose real carriers often hop as small polarons."}}, "run_times": {"this_property": ["r²SCAN+rVV10 single point with band energies, 5 runs (16 atoms, 72 k-points, spin-polarised): from 37 s (bands at 40 k-points) to 2.0 min (bands at 320 k-points) on 16 vCPUs, summing to 7.3 min.", "BoltzTraP2, band interpolation and Boltzmann transport (16 atoms, 12 bands, 540 irreducible k-points): 5 s on 4 vCPUs (AMD EPYC).", "Together these used 2.0 vCPU-hours."]}}